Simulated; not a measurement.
{"property": "migration barrier, by several methods", "host": "BN", "host_structure": "hexagonal", "defect": "interstitial Cl", "charge": -1, "unpaired_electrons": 0, "definition": "The highest point of the lowest path that was found on which the guest can travel without end in at least one direction, counted from the defect's lowest form (a form is a relaxed local minimum), at a fixed charge and spin. As for diffusion in equilibrium, the path needn't pass through that form, though a guest that starts there has to get out of it first. The guest may take a host atom's site while that atom stays beside it (within 3.3 Å for the lowest form, unless the path has a lower one, and about 4.7 Å on the way, or 0.3 Å more in the larger cell). It leaves out the energy to form the defect, and any trapping at others. That path is r²SCAN's, for travel within the (0 0 1) plane. A rough first look in r²SCAN tried the charges +1 and −1. This one was taken as the lowest of those over part of the gap. It needn't be the stable one at a given Fermi level.", "in_every_method": "The structures are r²SCAN's, in fixed supercells on the host's measured lattice (Wyckoff, Crystal Structures, volume 1, 1963), and the other methods' values are at those. A method shares the doubts of those that it builds on. There is no zero-point, thermal or spin–orbit term, and the two functionals have no added dispersion term. The values are for supercells with no spin polarisation, and a state with opposite moments on two parts of the defect can be lower. A charged cell has a uniform background, and no correction, which would nearly cancel in a barrier.", "check_against_measurements": "Only the two functionals were set against measurements of anything like this defect. The search can miss a lower form or path, which no later method would mend, and a measured barrier can include trapping or be along a harder direction.", "methods": [{"method": "r²SCAN", "program": "dft", "how": "Plane-wave PAW DFT, on the host's measured lattice (Wyckoff, Crystal Structures, volume 1, 1963), with the supercell fixed and all atoms free, but for one far atom in each layer, whose two coordinates along the layer were fixed to keep the layers in register. Forms were relaxed from many starts and joined by climbing-image elastic bands, in r²SCAN at 420 eV, in 128 sites with one mean-value k-point. The search then went on from its low forms and hops in 432 sites with the Γ point. In all it took 63 relaxations and 33 bands in r²SCAN. r²SCAN's barrier is from single points on the deciding structures, at 520 eV with one mean-value k-point. Those runs were made earlier, and aren't among the times below.", "known_error": "It missed 10 loosely measured barriers of interstitials, most in nitrides, by 0.43 eV on average (at worst 1.15 too low).", "barrier_eV": 0.24}, {"method": "HSE06", "program": "dft", "how": "r²SCAN's value, plus the change from r²SCAN to HSE06 in self-consistent single points, in 128 sites at 520 eV with one mean-value k-point.", "known_error": "With its own structures it did about as well as r²SCAN on those.", "barrier_eV": 0.27}, {"method": "RPA+ on r²SCAN's orbitals", "program": "dft", "how": "r²SCAN's value, plus the change from r²SCAN to exact exchange with random-phase correlation and a local short-range correction, evaluated once on r²SCAN's orbitals. That is for the whole cell of 128 sites at 500 eV, without the cores' correlation, at the one k-point (½, ½, 0).", "known_error": "It wasn't checked on this sort of defect, and was no nearer than r²SCAN to other guests' measured barriers. Another k-point moved its change by up to 0.24 eV in a test with a small gap, and by 0.03 or less in four others.", "barrier_eV": 0.25, "each_run_with_its_scf": ["14.4 minutes on 32 vCPUs, with 21 GiB", "17.5 minutes on 32 vCPUs, with 21 GiB"]}, {"method": "RPA+ on HSE06's orbitals", "program": "dft", "how": "HSE06's value, plus the change from HSE06 to exact exchange with random-phase correlation and a local short-range correction, evaluated once on HSE06's orbitals. That is for the whole cell of 128 sites at 500 eV, without the cores' correlation, at the one k-point (½, ½, 0).", "known_error": "It wasn't checked on this sort of defect, and was no nearer than r²SCAN to other guests' measured barriers. Other k-points moved its change by up to 0.05 eV in five hops in Si and Ge.", "barrier_eV": 0.25, "each_run_with_its_scf": ["18.0 minutes on 32 vCPUs, with 25 GiB", "18.9 minutes on 32 vCPUs, with 25 GiB"]}, {"method": "CCSD(T) embedded in RPA+", "program": "dft", "how": "The value in RPA+ on HSE06's orbitals, plus the change when coupled cluster with singles, doubles and perturbative triples replaces it for 56 electrons on and around 1 Cl, 10 B and 6 N, in the same cell and at the same k-point. It keeps about 8 to 11 virtual natural orbitals for each occupied one, with an MP2 correction for more. The rest of the crystal stays in RPA+.", "known_error": "It wasn't checked on this sort of defect, and was no nearer than r²SCAN to other guests' measured barriers. A larger region or more virtual orbitals moved it by up to 0.03 eV in five simple closed-shell hops.", "barrier_eV": 0.25, "each_run_with_its_scf_and_rpa": ["43.0 minutes on 32 vCPUs, with 34 GiB", "45.6 minutes on 32 vCPUs, with 34 GiB"]}], "warnings_in_those_runs": {"correlation_precision": "With these settings, the correlated method runs partly below double precision."}, "structures": {"about": "r²SCAN's places in the smaller cell, in Å, of the atoms near the change, at the minimum and then at the saddle, where like atoms are paired by nearness. The saddle needn't lie beside the minimum, so the arrows needn't show a single hop, and an atom's periodic image may be nearer to the guest than the place that is shown. A star marks CCSD(T)'s region.", "unit_cell_ang": [[2.504, 0.0, 0.0], [-1.252, 2.169, 0.0], [0.0, 0.0, 6.661]], "supercell_ang": [[10.016, 0.0, 0.0], [-5.008, 8.674, 0.0], [0.0, 0.0, 13.322]], "atoms": ["Cl* 0.00 0.00 0.00 → 0.00 0.72 -0.06", "B* 0.00 0.00 1.93 → 0.00 0.04 2.05", "B* 0.00 1.43 -2.24 → 0.00 1.40 -2.18", "N* 0.00 0.00 -2.54 → 0.00 -0.05 -2.56", "N* 0.00 1.48 2.21 → 0.00 1.49 2.43", "N* -1.29 -0.75 2.20 → -1.26 -0.72 2.07", "N* 1.28 -0.75 2.21 → 1.26 -0.72 2.08", "B* 1.24 -0.72 -2.24 → 1.24 -0.74 -2.25", "B* -1.24 -0.72 -2.24 → -1.24 -0.74 -2.25", "N* 1.25 2.16 -2.11 → 1.26 2.16 -2.20", "N* -1.25 2.16 -2.11 → -1.26 2.16 -2.20", "B* 1.24 2.17 2.00 → 1.24 2.17 2.12", "B* -1.24 2.17 2.00 → -1.24 2.17 2.12", "B* 2.50 -0.02 2.00 → 2.50 0.00 1.96", "B* -2.50 -0.02 2.00 → -2.50 0.00 1.96", "B* 1.26 -2.16 2.00 → 1.25 -2.15 1.90", "B* -1.26 -2.16 2.00 → -1.25 -2.15 1.90", "N 2.50 0.00 -2.11 → 2.50 -0.01 -2.11", "N -2.50 0.00 -2.11 → -2.50 -0.01 -2.11", "N -1.25 -2.17 -2.11 → -1.25 -2.18 -2.06", "N 1.25 -2.17 -2.11 → 1.25 -2.18 -2.07", "B 2.50 1.44 -2.04 → 2.50 1.44 -2.09", "B -2.50 1.44 -2.05 → -2.50 1.44 -2.09"]}, "run_times": ["r²SCAN single point, in the DFT code, 2 runs (129 atoms): 11 s each on 16 vCPUs (AMD EPYC).", "HSE06 single point, in the DFT code, 2 runs (129 atoms): 44 to 45 s each on 16 vCPUs (AMD EPYC).", "RPA+ single point on r²SCAN's orbitals, in the DFT code, 2 runs (129 atoms): 865 to 1,052 s each on 32 vCPUs (AMD EPYC).", "RPA+ single point on HSE06's orbitals, in the DFT code, 2 runs (129 atoms): 1,081 to 1,136 s each on 32 vCPUs (AMD EPYC).", "CCSD(T) within RPA+ single point on HSE06's orbitals, in the DFT code, 2 runs (129 atoms): 2,579 to 2,740 s each on 32 vCPUs (AMD EPYC)."]}